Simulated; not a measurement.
{"formula": "CoF3", "space_group": "I4/mcm", "property": "band gap and magnetic moments under pressure", "method": {"name": "r²SCAN+U (U = 2.3 eV on Co), from cells of slightly less and more volume with the shape and atoms relaxed, at 0 K", "program": "dft", "known_error": "In our tests of r²SCAN on nine mostly stiff crystals without moments, the gap's dE/d ln V was on average 1.0 eV from the measured one and its dE/dP 7 meV per GPa, though a soft crystal's error per GPa can be many times that, and those tests say nothing of a magnet's slopes."}, "notes": ["The remaining notes are on the crystal's structure and ground state.", "In our tests on five chlorides and bromides, the gap in r²SCAN with a U was up to 1.5 eV too narrow. We have tested no fluoride, whose gap may be several eV too narrow.", "r²SCAN+U can choose the wrong magnetic order, or give one to a crystal that really has none."], "caution": "Some of these results are doubtful; see the notes after them.", "structure": {"cell": {"a": 5.371, "c": 15.316}, "sites": [["Co", "8g", 0, 0.5, 0.125], ["F", "4b", 0, 0.5, 0.25], ["F", "4d", 0, 0.5, 0], ["F", "16l", 0.2424, 0.7424, 0.125]], "relaxed_in": "r²SCAN+U (U = 2.3 eV on Co)", "starting_structure": "a calculated one from the Materials Project"}, "values": {"gap_slope_with_pressure_meV_per_GPa": 7.1, "gap_slope_with_log_volume_eV": -0.78, "least_direct_gap_slope_with_log_volume_eV": -0.76, "log_moment_slope_with_log_volume": 0.14, "hydrostatic_bulk_modulus_GPa": 109}, "ground_state": {"method": "r²SCAN+U", "program": "dft", "energy_above_hull_meV_per_atom": 18, "band_gap_eV": 2.53, "magnetic_order": "antiferromagnetic"}, "notes_on_the_results": {"notes": ["With 2% less and more volume (steps of 0.02 in ln V), and the shape and atoms relaxed, in the same magnetic order, the pressure changes by +2.30 and −2.07 GPa, which is a bulk modulus of 109 GPa. Each 1% of volume changes a by 0.34% and c by 0.32%.", "The r²SCAN+U gap changes by +14 meV when squeezed and by −17 meV when stretched, so dE/d ln V is −0.78 eV and dE/dP is 7.1 meV per GPa.", "The gap stays direct, so the least direct gap has nearly the same slope.", "The integral of the spin density's size, which is 0.89 μB per atom, changes by −0.27% when squeezed and by +0.28% when stretched, so d ln m/d ln V is 0.14.", "A small strain leads to a lower energy, so the structure may be unstable, and these results are for it with its symmetry kept.", "A slope of under 1 eV in the volume is within the method's error, so even its sign is unsure.", "The remaining notes are on the crystal's structure and ground state.", "The crystal lies 18 meV per atom above another structure of this formula, in space group C2/c."]}, "run_times": {"this_property": ["r²SCAN+U relaxation in a fixed cell, 5 runs (32 atoms, 100 k-points, spin-polarised): from 13 s (1 step) to 62 s (4 steps) on 16 vCPUs, summing to 2.6 min.", "r²SCAN+U single point with band energies, 3 runs (32 atoms, 100 k-points, bands at 30 k-points, spin-polarised): 22 to 31 s each on 16 vCPUs (AMD EPYC), summing to 83 s.", "Together these used 63 vCPU-minutes."]}}